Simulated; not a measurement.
{"formula": "Cs2RbAlSb2", "space_group": "Ibam", "property": "effective masses", "method": {"name": "r²SCAN+rVV10 without spin–orbit coupling or phonons, as the bare bands' conductivity masses, averaged over each edge's carriers at 300 K", "program": "The DFT code and BoltzTraP2 26.3.1", "known_error": "In our tests against HSE06 with spin–orbit coupling, r²SCAN's mean masses were 8% off for the electrons of 12 semiconductors and 13% off for the holes of nine, which were mostly too light."}, "notes": ["A carrier's mass is the harmonic mean over directions.", "The distance to the next band is the least at one k-point, among the states within 0.1 eV of the edge.", "Spin–orbit coupling on its heavy atoms can change the masses markedly.", "Coordinates of k are in the reciprocal axes of the conventional cell.", "The remaining notes are on the crystal's structure and ground state.", "Without spin–orbit coupling, a narrow gap in r²SCAN+rVV10 of a compound of Sb, Te, Hg or Tl can be too wide as well as too narrow."], "values": {"electron_mass_mₑ": 0.21, "electron_masses_by_direction_mₑ": {"along a": 0.16, "along b": 0.24, "along c": 0.25}, "electron_density_of_states_mass_mₑ": 0.2, "effective_density_of_conduction_states_at_300_K_per_cm3": 2.3e+18, "conduction_bottom_at": "Γ", "distance_to_the_next_conduction_band_eV": 0.39, "hole_mass_mₑ": 0.89, "hole_masses_by_direction_mₑ": {"along c": 0.58, "along a": 0.65, "along b": 7.7}, "hole_density_of_states_mass_mₑ": 1.6, "effective_density_of_valence_states_at_300_K_per_cm3": 4.9e+19, "valence_top_at": "near k = (0, 0.43, 0)", "distance_to_the_next_valence_band_eV": 0.2}, "structure": {"cell": {"a": 8.423, "b": 16.304, "c": 7.32}, "sites": [["Cs", "8j", 0.2347, 0.3275, 0], ["Rb", "4a", 0, 0, 0.25], ["Al", "4b", 0.5, 0, 0.25], ["Sb", "8j", 0.1758, 0.5886, 0]], "relaxed_in": "r²SCAN+rVV10", "starting_structure": "a calculated one from the Open Quantum Materials Database"}, "ground_state": {"method": "r²SCAN+rVV10", "program": "dft", "energy_above_hull_meV_per_atom": 0, "magnetic_order": "none"}, "run_times": {"this_property": ["r²SCAN+rVV10 single point with band energies, 6 runs (12 atoms, 24 k-points): from 10 s (bands at 26 k-points) to 86 s (bands at 172 k-points) on 16 vCPUs (Intel Xeon), summing to 3.9 min.", "r²SCAN+rVV10 single point with band energies (12 atoms, 24 k-points, bands at 1 k-point): 15 s on 4 vCPUs (Intel Xeon).", "BoltzTraP2, band interpolation and Boltzmann transport (12 atoms, 6 bands, 522 irreducible k-points): 9 s on 4 vCPUs (AMD EPYC).", "Together these used 64 vCPU-minutes."]}}